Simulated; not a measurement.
{"material": "amorphous SiO₂/largely crystalline HfO₂ with an oxide layer of 50% Ga and 50% Sc", "family": "dipole layers between amorphous silica and largely crystalline hafnia", "design": {"dopant": "Ga", "codopant": "Sc", "share": 50}, "added_cations_1e14_per_cm2": {"Ga": 3.63, "Sc": 3.63}, "method": "Learned potentials made this structure. NEP89 quenched the two films, and PET-MAD relaxed them, and then, with every mass set to 25 u, melted the middle of the stack at 5000 K, held it at 3200 K for 4.5 ps, cooled it to 1400 K in 9 ps and then to 100 K, and relaxed it. r²SCAN at 500 eV (PAW, Γ point, dipole correction) then relaxed it for up to 12 steps, towards 0.12 eV/Å. Atoms tagged 0 stayed where the potentials put them, and those tagged 2 moved as one body. The undoped stacks' and crystalline oxides' values were calculated beforehand in the DFT code, with the same PAW files. A threshold shift is the vacuum step of a blank, which is the same stack with a layer of HfO₂, less this stack's.", "check_against_measurements": "This method missed its check: for six elements, differences between mean shifts were 0.32 V off, where 0.25 was allowed and predicting no change gives 0.44. That supports a large change's direction, and not its size. The other quantities are unchecked. No measured shift was compared for Ga. Measured with Sc alone, in other stacks: −0.05 V for a whole film of its oxide, with fixed charge taken out (Adachi et al., ECS Transactions 11(4), 157, 2007).", "limits": "There is no silicon channel, gate metal or fixed charge, and the layer was put at the interface by hand. The potentials have no explicit long-range electrostatics. PET-MAD's energies favour large dipoles more than r²SCAN's do, so it probably exaggerates differences between layers. The slab's free faces can set its gap. The melt's height is fixed by an assumed volume for each oxide, which the added thickness mostly repeats.", "note": "This is one small glass. Its step scatters from glass to glass by 0.6 to 1.2 V, depending on the layer, so only the mean of many is a prediction. A state's shares are as the DFT code divides it among the atoms, and another division would give other shares.", "zero_of_the_shifts": "The blank only adds HfO₂ to HfO₂, which should shift nothing, yet its vacuum step lies 0.26 ± 0.05 V from that of the stack with no layer, for an unknown cause. So the zero of these shifts is unsure by about that much, and those from the blank were mostly more negative than the measured ones. This layer's mean shift is negative from the blank and positive from the stack with no layer, so the calculation doesn't show which way it moves a threshold.", "threshold_shift_of_all_cells_V": {"mean": -0.052, "standard_error": 0.061, "cells": 126, "mean_from_the_stack_with_no_layer": 0.207}, "r2SCAN": {"vacuum_step_hafnia_less_silica_eV": -0.784, "slab_gap_eV": 4.224, "highest_filled_state_shares": {"O": 0.93, "Si": 0.0, "Hf": 0.05, "Ga": 0.0, "Sc": 0.01}, "lowest_empty_state_shares": {"O": 0.53, "Si": 0.06, "Hf": 0.07, "Ga": 0.22, "Sc": 0.12}, "threshold_shift_V": -0.634, "largest_force_left_eV_per_angstrom": 0.076, "dopants": {"Ga": {"effective_coordination_number": 4.08, "oxygen_bond_angstrom": 1.874, "share_of_its_oxygens_on_Si": 0.62, "share_of_its_oxygens_on_Hf": 0.38}, "Sc": {"effective_coordination_number": 5.7, "oxygen_bond_angstrom": 2.122, "share_of_its_oxygens_on_Si": 0.39, "share_of_its_oxygens_on_Hf": 0.56}}, "Si_O_Si_bridges": 41, "oxygens_on_one_Si": 14, "O_O_bonds": 0}, "structure_from_the_learned_potentials": {"cell_angstrom": [10.5, 10.5, 29.0], "elements": "O O O O O O Si O O O O O Si Si O O Si O O Si O O Si Si O O O Si O Si Si O O O O O Si O O O Si O O Si Si Si O Si Si Si Si Si O O Si Si O O O O O Si O O Si O O O O O O O Hf O Hf Hf O Hf Hf Hf O Hf O O O O O O O Hf Hf O Hf Hf O O O O Hf O O O Hf O O O O Hf O O O O O Hf O O O Hf Hf Hf O Hf O O O Hf Hf O O O O O O O O O O Hf Hf O O O Hf O Ga Sc O O Sc Ga O O Ga O O O O O Sc O Ga O Sc O", "tags": "11011101000011110100001111110101011001101010001011111001111110011000000121112121222212212121211121221121211211122111211112222122112212222121112211111111111111111111", "positions_angstrom": [[8.736, 2.236, 12.037], [1.569, 0.459, 15.617], [5.738, 10.232, 6.466], [5.873, 7.36, 13.85], [2.871, 5.301, 13.546], [4.375, 1.199, 10.91], [6.43, 6.566, 7.694], [1.922, 5.336, 11.142], [1.25, 0.537, 7.579], [0.655, 1.933, 5.459], [3.642, 8.702, 6.904], [6.142, 5.999, 9.216], [5.602, 3.377, 12.553], [5.175, 6.859, 10.233], [10.068, 1.294, 9.252], [5.672, 1.793, 12.988], [0.728, 7.141, 8.095], [2.248, 1.895, 9.596], [9.621, 7.134, 5.548], [8.644, 1.46, 8.433], [10.139, 5.967, 7.852], [3.02, 0.403, 5.786], [3.302, 5.042, 11.971], [1.365, 9.576, 14.73], [7.831, 6.288, 12.528], [7.795, 8.967, 12.914], [10.29, 6.875, 11.604], [3.336, 8.198, 16.589], [0.461, 9.756, 5.353], [6.87, 7.687, 12.613], [0.999, 1.764, 8.616], [4.435, 6.036, 11.402], [2.16, 6.698, 7.443], [1.116, 7.46, 9.601], [9.073, 4.561, 10.942], [4.944, 6.432, 6.98], [1.363, 0.512, 5.962], [7.911, 2.526, 9.444], [10.472, 8.782, 14.984], [7.773, 0.113, 8.207], [3.344, 0.699, 9.787], [8.379, 9.39, 6.037], [6.651, 3.678, 11.374], [7.14, 9.61, 7.094], [4.124, 10.233, 6.843], [3.674, 7.267, 7.615], [3.188, 1.639, 13.485], [10.28, 2.947, 6.443], [1.306, 6.86, 11.053], [9.288, 5.714, 12.067], [2.633, 9.373, 12.042], [8.119, 3.212, 10.902], [0.504, 2.702, 13.425], [0.056, 8.493, 7.5], [9.87, 8.713, 6.047], [4.32, 0.994, 12.551], [1.532, 9.876, 13.147], [2.323, 7.789, 11.911], [5.881, 4.379, 13.791], [2.53, 8.563, 15.254], [8.697, 3.094, 14.643], [9.252, 5.818, 6.496], [8.962, 2.128, 6.981], [6.122, 7.842, 11.136], [9.436, 2.158, 13.5], [9.746, 4.379, 5.852], [3.961, 7.389, 9.21], [6.796, 8.162, 7.757], [7.65, 5.815, 6.902], [4.055, 0.388, 8.337], [0.745, 3.134, 7.759], [2.523, 9.978, 10.529], [5.112, 6.603, 22.116], [10.325, 10.069, 17.958], [5.038, 0.225, 18.488], [8.814, 5.536, 18.416], [5.111, 2.719, 23.59], [6.769, 8.166, 19.515], [3.361, 4.015, 23.22], [1.663, 0.477, 17.994], [1.612, 2.72, 23.592], [6.863, 9.266, 23.217], [10.362, 0.236, 21.831], [6.861, 2.766, 21.635], [7.108, 6.895, 17.95], [5.114, 7.972, 23.588], [5.111, 10.412, 23.642], [6.612, 1.372, 18.015], [3.36, 2.765, 21.635], [2.008, 5.11, 17.238], [3.362, 9.266, 23.217], [8.446, 9.348, 19.429], [6.859, 4.016, 23.22], [10.232, 2.713, 19.395], [4.95, 9.288, 19.873], [8.733, 4.069, 19.852], [3.362, 0.238, 21.828], [8.412, 7.24, 15.104], [8.61, 6.602, 22.118], [10.365, 8.016, 21.631], [1.71, 9.475, 19.504], [8.633, 1.493, 20.019], [10.362, 9.263, 23.219], [1.586, 1.689, 19.937], [3.363, 5.488, 21.831], [3.449, 9.502, 17.572], [5.147, 1.537, 20.06], [1.611, 6.602, 22.115], [3.509, 1.522, 18.02], [0.809, 2.17, 17.619], [6.434, 9.346, 17.814], [8.612, 7.971, 23.589], [8.611, 10.412, 23.647], [7.038, 2.851, 19.413], [3.925, 4.969, 16.594], [2.633, 7.141, 17.641], [10.362, 2.763, 21.638], [8.308, 0.142, 17.795], [10.347, 8.411, 19.448], [3.47, 2.86, 19.57], [10.058, 7.256, 17.806], [5.113, 1.352, 22.117], [3.363, 8.015, 21.633], [1.611, 5.161, 23.643], [5.111, 5.162, 23.644], [5.492, 5.444, 17.904], [1.612, 1.352, 22.119], [8.613, 2.721, 23.592], [6.362, 5.685, 15.93], [8.901, 2.184, 17.721], [8.608, 5.161, 23.646], [6.86, 5.488, 21.83], [1.526, 6.992, 20.041], [6.865, 8.016, 21.632], [1.611, 7.97, 23.586], [6.864, 0.24, 21.83], [1.612, 10.411, 23.645], [3.171, 8.056, 19.56], [10.361, 4.016, 23.222], [9.543, 0.653, 14.018], [5.02, 6.747, 19.593], [8.651, 6.878, 20.006], [8.614, 1.353, 22.121], [10.359, 5.488, 21.832], [1.806, 2.002, 14.532], [7.879, 5.148, 14.703], [4.081, 9.855, 12.648], [1.507, 3.617, 15.577], [4.787, 5.836, 14.76], [8.794, 9.526, 14.331], [4.749, 7.575, 16.22], [2.56, 4.46, 18.991], [10.038, 7.102, 15.938], [1.081, 6.148, 15.61], [0.094, 4.464, 18.147], [7.997, 9.744, 15.986], [5.177, 3.936, 19.283], [7.16, 4.338, 17.996], [6.806, 7.922, 16.113], [9.099, 5.129, 16.31], [1.116, 4.893, 14.197], [9.921, 5.208, 13.486], [9.9, 3.251, 16.396], [4.085, 3.64, 11.944]]}, "structure_after_r2SCAN": {"cell_angstrom": [10.5, 10.5, 29.0], "elements": "O O O O O O Si O O O O O Si Si O O Si O O Si O O Si Si O O O Si O Si Si O O O O O Si O O O Si O O Si Si Si O Si Si Si Si Si O O Si Si O O O O O Si O O Si O O O O O O O Hf O Hf Hf O Hf Hf Hf O Hf O O O O O O O Hf Hf O Hf Hf O O O O Hf O O O Hf O O O O Hf O O O O O Hf O O O Hf Hf Hf O Hf O O O Hf Hf O O O O O O O O O O Hf Hf O O O Hf O Ga Sc O O Sc Ga O O Ga O O O O O Sc O Ga O Sc O", "tags": "11011101000011110100001111110101011001101010001011111001111110011000000121112121222212212121211121221121211211122111211112222122112212222121112211111111111111111111", "positions_angstrom": [[8.665, 2.143, 11.831], [1.326, 0.184, 15.466], [5.738, 10.232, 6.466], [5.689, 7.221, 13.812], [2.636, 5.042, 13.381], [4.327, 1.029, 10.92], [6.43, 6.566, 7.694], [1.811, 5.218, 10.953], [1.25, 0.537, 7.579], [0.655, 1.933, 5.459], [3.642, 8.702, 6.904], [6.142, 5.999, 9.216], [5.427, 3.218, 12.415], [5.096, 6.764, 10.226], [10.059, 1.313, 9.251], [5.538, 1.673, 12.97], [0.728, 7.141, 8.095], [2.235, 1.84, 9.614], [9.621, 7.134, 5.548], [8.644, 1.46, 8.433], [10.139, 5.967, 7.852], [3.02, 0.403, 5.786], [3.151, 4.854, 11.819], [1.123, 9.333, 14.545], [7.658, 6.229, 12.385], [7.592, 8.885, 12.856], [10.207, 6.764, 11.592], [3.004, 7.907, 16.41], [0.461, 9.756, 5.353], [6.692, 7.591, 12.59], [0.999, 1.764, 8.616], [4.327, 5.844, 11.308], [2.16, 6.698, 7.443], [1.045, 7.452, 9.61], [8.89, 4.546, 10.796], [4.944, 6.432, 6.98], [1.363, 0.512, 5.962], [7.823, 2.532, 9.321], [10.216, 8.56, 14.794], [7.773, 0.113, 8.207], [3.3, 0.608, 9.774], [8.379, 9.39, 6.037], [6.502, 3.525, 11.266], [7.14, 9.61, 7.094], [4.124, 10.233, 6.843], [3.674, 7.267, 7.615], [3.057, 1.495, 13.474], [10.28, 2.947, 6.443], [1.213, 6.746, 11.015], [9.116, 5.644, 11.972], [2.531, 9.23, 11.963], [7.992, 3.174, 10.787], [0.381, 2.568, 13.284], [0.056, 8.493, 7.5], [9.87, 8.713, 6.047], [4.199, 0.84, 12.556], [1.347, 9.713, 12.985], [2.271, 7.632, 11.869], [5.663, 4.267, 13.607], [2.256, 8.271, 15.037], [8.484, 2.884, 14.427], [9.252, 5.818, 6.496], [8.962, 2.128, 6.981], [5.918, 7.799, 11.151], [9.3, 2.015, 13.31], [9.746, 4.379, 5.852], [3.961, 7.389, 9.21], [6.796, 8.162, 7.757], [7.65, 5.815, 6.902], [4.055, 0.388, 8.337], [0.745, 3.134, 7.759], [2.464, 9.862, 10.458], [4.716, 6.226, 21.914], [9.958, 9.753, 17.826], [4.667, -0.09, 18.288], [8.453, 5.211, 18.234], [4.716, 2.342, 23.388], [6.396, 7.85, 19.328], [2.966, 3.638, 23.018], [1.298, 0.154, 17.848], [1.216, 2.342, 23.39], [6.467, 8.889, 23.015], [9.966, -0.141, 21.629], [6.466, 2.388, 21.433], [6.759, 6.599, 17.775], [4.718, 7.594, 23.386], [4.716, 10.034, 23.44], [6.229, 1.075, 17.832], [2.964, 2.387, 21.433], [1.661, 4.834, 17.079], [2.966, 8.888, 23.015], [8.073, 9.009, 19.285], [6.464, 3.638, 23.018], [9.85, 2.379, 19.205], [4.57, 8.956, 19.664], [8.357, 3.729, 19.671], [2.966, -0.14, 21.626], [8.129, 6.961, 14.982], [8.214, 6.224, 21.916], [9.97, 7.638, 21.429], [1.348, 9.134, 19.34], [8.246, 1.128, 19.793], [9.966, 8.886, 23.017], [1.204, 1.34, 19.736], [2.967, 5.11, 21.628], [3.078, 9.21, 17.38], [4.753, 1.196, 19.864], [1.216, 6.224, 21.913], [3.136, 1.215, 17.828], [0.421, 1.823, 17.43], [6.105, 9.059, 17.627], [8.216, 7.593, 23.386], [8.216, 10.035, 23.445], [6.654, 2.547, 19.213], [3.582, 4.733, 16.397], [2.268, 6.858, 17.437], [9.967, 2.386, 21.436], [7.953, -0.137, 17.701], [9.978, 8.082, 19.276], [3.106, 2.532, 19.375], [9.728, 6.94, 17.622], [4.717, 0.975, 21.915], [2.967, 7.637, 21.431], [1.216, 4.784, 23.441], [4.716, 4.784, 23.442], [5.14, 5.152, 17.721], [1.216, 0.974, 21.917], [8.217, 2.343, 23.39], [6.047, 5.418, 15.778], [8.521, 1.902, 17.533], [8.212, 4.784, 23.444], [6.465, 5.11, 21.628], [1.146, 6.637, 19.831], [6.47, 7.639, 21.43], [1.216, 7.592, 23.384], [6.468, -0.138, 21.627], [1.217, 10.033, 23.443], [2.789, 7.716, 19.378], [9.965, 3.638, 23.019], [9.426, 0.512, 13.84], [4.647, 6.41, 19.405], [8.28, 6.538, 19.816], [8.218, 0.975, 21.918], [9.964, 5.11, 21.63], [1.606, 1.762, 14.462], [7.594, 4.918, 14.561], [3.941, 9.707, 12.65], [1.24, 3.35, 15.487], [4.497, 5.633, 14.624], [8.593, 9.448, 14.24], [4.435, 7.298, 16.097], [2.21, 4.136, 18.803], [9.765, 6.844, 15.754], [0.772, 5.859, 15.413], [-0.254, 4.133, 17.986], [7.73, 9.53, 15.844], [4.802, 3.605, 19.072], [6.795, 4.04, 17.819], [6.51, 7.681, 15.941], [8.762, 4.815, 16.164], [0.866, 4.57, 14.025], [9.675, 4.998, 13.346], [9.581, 2.947, 16.241], [3.92, 3.443, 11.767]]}, "run_times": ["melt and quench of 2 cells with the learned potential PET-MAD, 64 runs (164 atoms): 2,582 to 6,351 s each on 4 vCPUs (AMD EPYC, Intel Xeon).", "r²SCAN relaxation, 127 runs (164 atoms): 113 to 1,102 s each on 16 vCPUs (AMD EPYC, Intel Xeon).", "HSE06 single point, 4 runs (164 atoms): 692 to 893 s each on 16 vCPUs (AMD EPYC, Intel Xeon)."]}